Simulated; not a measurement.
{"formula": "La6Ir2SeS3", "space_group": "C2/m", "property": "Mössbauer parameters", "of": {"nucleus": "193Ir"}, "method": {"name": "r²SCAN+rVV10", "program": "dft", "known_error": "These runs use's own PAW data, which differ from the ground state's."}, "notes": ["Spin–orbit coupling is left out, which can move the gradients at and beside Ir. In our tests it moved some heavy elements' by next to nothing, and Bi's in Bi₂Se₃ by over half."], "structure": {"cell": {"a": 18.453, "b": 4.15, "c": 8.62, "beta": 104.81}, "sites": [["La", "4i", 0.1712, 0, 0.5775], ["La", "4i", 0.172, 0, 0.1032], ["La", "4i", 0.492, 0, 0.737], ["Ir", "4i", 0.333, 0, 0.667], ["Se", "2a", 0, 0, 0], ["S", "2c", 0, 0, 0.5], ["S", "4i", 0.3405, 0, 0.1615]], "relaxed_in": "r²SCAN+rVV10", "starting_structure": "a calculated one from the Alexandria database"}, "values": {"sites": {"Ir": {"isomer_shift_mm_per_s": 3.86, "quadrupole_splitting_mm_per_s": -2.4, "Vzz_1e21_V_per_m2": -14.8, "asymmetry": 0.57, "Vzz_axis": "at 69° to its shortest bond (to La)"}}}, "ground_state": {"method": "r²SCAN+rVV10", "program": "dft", "energy_above_hull_meV_per_atom": 29, "magnetic_order": "none"}, "notes_on_the_results": {"notes": ["The parameters are for atoms at rest. Velocities are for the γ ray of 73 keV. The splitting has the sign of eQVzz, for the ground level's tabulated quadrupole moment Q of +751 mb (Stone, IAEA, INDC(NDS)-0833, 2021).", "By Löwdin's projections in the DFT code, Ir's d orbitals hold 8.15 electrons, and dxy + dx²−y² − (dxz + dyz)/2 − dz² is 0.00, with z along the axis of Vzz. These counts move charge from anions to cations, so they compare only between sites with like neighbours, and to about 0.03 electron. A positive imbalance makes Vzz more positive, but uneven p orbitals, which aren't counted, often outweigh it.", "The isomer shift is against Ir metal, from the density at the nucleus by a straight line that is fitted to the measured shifts of 7 sites. So few sites make the known error itself unsure, and five of them are complex ions, which we calculated in salts of our own choice."]}, "run_times": {"this_property": ["r²SCAN+rVV10 single point with electric field gradients (12 atoms, 600 k-points): 4.3 min on 4 vCPUs (Intel Xeon).", "r²SCAN+rVV10 single point with electric field gradients on a coarser k-mesh as a check (12 atoms, 288 k-points): 89 s on 4 vCPUs (Intel Xeon).", "r²SCAN+rVV10 single point (12 atoms, 288 k-points): 28 s on 16 vCPUs (AMD EPYC).", "Together these used 30 vCPU-minutes."]}}